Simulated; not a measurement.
{"kind": "a ferroelectric domain wall in a random alloy", "material": "Hf₀.₆₂₅Zr₀.₃₇₅O₂", "phase": "the polar orthorhombic phase (Pca2₁), with its long axis a, its polar and spacer layers of oxygen stacked along b, and its polar axis c. Its non-polar parent is taken as the cubic fluorite", "condition": "on its own relaxed lattice", "wall": "180° wall on (010), with the tetragonal pattern reversed and the polar layers in register, which is locally Pbca", "domains": "B is A under the operation (a,b,−c) about a cation's site of the cubic fluorite. The tetragonal pattern is the oxygen columns' alternating shift along a.", "route": "As the wall moves, the threefold oxygens pass through the cations' plane, into the next tetrahedron along c. A layer that is half switched shears towards the monoclinic phase, and isn't counted as a form of this wall.", "method": "Plane-wave PAW DFT at 0 K, with no applied field and no zero-point energy, in the DFT code, whose builds are named with the runs below. The main method is r²SCAN+rVV10, on whose forces the structures were relaxed. The periodic cell has 168 sites and two walls, and is 35 Å long. It holds one random arrangement (number 1), with the guests spread evenly over the planes, and its lattice is the single domain's, relaxed in the host's shape. The wall's energy is the mean of four walls, from two cells in which the domains have changed places, so that the alloy's local preference for either domain cancels. One wall was then put at four places, 5.0 Å apart, which climbing elastic bands join. The learned potential PET-MAD proposed starts and steps. It relaxed 6 shaken copies of each single domain, 11 of each place of the wall and several starting paths for each band, and DFT tried the lowest. A copy of a single domain in which a row had reversed wasn't counted, though in a rich alloy one can be lower. The values in r²SCAN, PBEsol, LDA and HSE06 are single points on the main method's structures, stretched as each one's lattice of the pure host is, which tend to agree better than separate relaxations would. In a rich alloy the pure host's stretch leaves the other methods under stress. The DFT code's energies are on a shifted 2×2×1 k-mesh, at a cutoff of 540 eV (510 in HSE06). Its search for lower electronic states was on for each of those points, which were closed shells, without spin.", "numerical_checks": "One arrangement in a small cell is only a sample. Along one series of AlScN the wall's energy strayed from a smooth trend by up to about 20%. Barriers hold only for the cell that is named, since in AlN eight lone defects' effects on one changed by 100% of their mean size, on average, in a cell of twice the area.", "series": ["The 180° wall on (010), with the tetragonal pattern reversed and the polar layers in register, which is locally Pbca, moving so that the threefold oxygens pass through the cations' plane, into the next tetrahedron along c, in HfO₂ alloyed with Zr, in arrangement 1, changing the share of its Hf that is replaced", "The 180° wall on (010), with the tetragonal pattern reversed and the polar layers in register, which is locally Pbca, moving so that the threefold oxygens pass through the cations' plane, into the next tetrahedron along c, in HfO₂ with about 38% of its Hf replaced, in arrangement 1, changing the guests"], "lab_check": "No measured wall energy, barrier or binding energy was found for HfO₂ or ZrO₂, so these values are unchecked. Of the first twelve 180° walls calculated in Hf₀.₅Zr₀.₅O₂, the main method's lowest is the one that is locally Pbca, which is the one that has been imaged (PMC8814215). That is a weak test, since earlier calculations agree. A preprint's line scans find more La at two of HfO₂'s walls than in the domains (arXiv:2603.15041), and our mark, set beforehand, was that La paired with a vacancy binds by over 0.05 eV at more than half of the walls. It does so at four of the six that were calculated, one of them by only 0.07 eV, and the other two give no binding, since the vacancy hops. That too is weak, as it tests only a sign, and our rule for telling a hop was settled after those runs.", "wall_energy_mJ_per_m2": {"r²SCAN+rVV10": -34, "r²SCAN": -23, "PBEsol": -26, "LDA": -35, "HSE06": -14}, "mean_barrier_of_the_three_steps_in_both_directions_mJ_per_m2": {"r²SCAN+rVV10": 245, "r²SCAN": 253, "PBEsol": 241, "LDA": 256, "HSE06": 276}, "agreement": "The methods agree on the sign of the wall's energy, and span 60% of the largest value. The methods agree on the sign of the mean barrier to one step of the wall, and span 13% of the largest value.", "frame": "The wall lies in the xy plane, with the domain A above it and B below, and a step moves it upwards, so that B grows. From the non-polar parent, A's cations are shifted against its anions towards +x, and B's towards −x, and at a 90° wall both towards +z as well. A row is a line of atoms along x.", "steps": [{"band": 1, "cations_beside_the_oxygens_that_move": {"Zr": 3, "Hf": 5}, "barrier_upwards_and_downwards_eV": {"r²SCAN+rVV10": [0.845, 0.874], "r²SCAN": [0.879, 0.904], "PBEsol": [0.828, 0.851], "LDA": [0.863, 0.892], "HSE06": [0.954, 0.966]}}, {"band": 2, "cations_beside_the_oxygens_that_move": {"Zr": 3, "Hf": 5}, "barrier_upwards_and_downwards_eV": {"r²SCAN+rVV10": [0.784, 0.774], "r²SCAN": [0.815, 0.806], "PBEsol": [0.772, 0.764], "LDA": [0.805, 0.796], "HSE06": [0.898, 0.893]}}, {"band": 3, "cations_beside_the_oxygens_that_move": {"Hf": 5, "Zr": 3}, "barrier_upwards_and_downwards_eV": {"r²SCAN+rVV10": [0.799, 0.794], "r²SCAN": [0.829, 0.825], "PBEsol": [0.784, 0.78], "LDA": [0.82, 0.815], "HSE06": [0.908, 0.906]}}], "in_r²SCAN+rVV10": {"lattice_Å": {"a": 5.245, "b": 5.035, "c": 5.058}, "shift_between_the_domains_as_a_share_of_the_pure_host's": 1.009, "wall's_area_in_the_cell_Å2": 53.1, "pure_host's_wall_energy_mJ_per_m2": -39, "bonds_and_charges": {"about": "An ion's neighbours are the counter-ions within 1.27 times the mean of its three shortest bonds.", "in_a_single_domain": {"O": {"least_and_most_Bader_charge": [-1.37, -1.34]}, "Zr": {"ions_by_number_of_neighbours": {"7": 21}, "shortest_mean_longest_bond_Å": [2.03, 2.158, 2.258], "least_and_most_Bader_charge": [2.69, 2.69]}, "Hf": {"ions_by_number_of_neighbours": {"7": 35}, "shortest_mean_longest_bond_Å": [2.022, 2.145, 2.24], "least_and_most_Bader_charge": [2.73, 2.73]}}, "within_2.9_Å_of_the_walls": {"O": {"least_and_most_Bader_charge": [-1.37, -1.34]}, "Zr": {"ions_by_number_of_neighbours": {"7": 5}, "shortest_mean_longest_bond_Å": [2.032, 2.156, 2.228], "least_and_most_Bader_charge": [2.69, 2.69]}, "Hf": {"ions_by_number_of_neighbours": {"7": 11}, "shortest_mean_longest_bond_Å": [2.024, 2.143, 2.214], "least_and_most_Bader_charge": [2.73, 2.73]}}}, "about_the_shift_between_the_domains": "It's the oxygens' travel on this route, which grows as the polar distortion weakens."}, "gap_on_the_k-mesh,_which_misses_Γ,_in_a_single_domain_and_with_the_walls_eV": {"r²SCAN+rVV10": [4.81, 4.73], "HSE06": [5.93, 5.84]}, "structure_in_r²SCAN+rVV10": {"about": "The atoms within 2.9 Å of the plane where the domains were joined, in Å.", "cell": [[5.058, 5.245, 0.0], [-5.058, 5.245, 0.0], [-0.014, 0.0, 35.174]], "atoms": ["O -0.634 1.945 -2.112", "O -3.158 5.917 -2.110", "O -0.595 4.574 -2.880", "O 1.938 3.287 -2.880", "O -0.625 7.193 -2.120", "O -3.158 0.670 -2.105", "O -5.641 4.571 -2.887", "O -3.135 3.283 -2.881", "Hf 0.031 0.176 -1.155", "Hf 2.566 2.441 -1.152", "Hf 0.029 5.429 -1.149", "Hf -2.502 2.443 -1.150", "O 1.289 1.365 0.223", "O -1.242 6.498 0.232", "O 1.261 3.879 -0.233", "O 3.789 3.991 -0.230", "O 1.284 6.619 0.232", "O -1.250 1.243 0.218", "O -3.803 3.873 -0.223", "O -1.280 4.000 -0.231", "Zr -0.016 2.798 1.155", "Hf -2.551 5.064 1.154", "Hf -0.015 8.052 1.155", "Hf 2.515 5.068 1.148", "O 0.606 1.954 2.895", "O -1.918 5.915 2.884", "O 0.647 4.583 2.112", "O 3.167 3.296 2.107", "O 0.621 7.207 2.888", "O -1.911 0.674 2.884", "O -4.432 4.584 2.114", "O -1.910 3.300 2.120"]}, "run_times": ["r²SCAN+rVV10 relaxation of the unit cell, with starts or steps proposed by the learned potential PET-MAD, and its Berry phases (12 atoms): 73 s on 8 vCPUs (AMD EPYC).", "r²SCAN+rVV10 relaxations and elastic bands of a clean wall in the DFT code, with starts or steps proposed by the learned potential PET-MAD (84 atoms): 2,595 s on 8 vCPUs (AMD EPYC).", "r²SCAN+rVV10 single points, with a search for lower electronic states (84 atoms): 558 s on 8 vCPUs (AMD EPYC).", "r²SCAN+rVV10 relaxations of the alloy's two single domains, in the DFT code, with starts or steps proposed by the learned potential PET-MAD (168 atoms): 356 s on 8 vCPUs (AMD EPYC).", "r²SCAN+rVV10 relaxations of the alloy with the wall at one place, in the DFT code, with starts or steps proposed by the learned potential PET-MAD, 5 runs (168 atoms): 211 to 239 s each on 8 vCPUs (AMD EPYC).", "r²SCAN+rVV10 elastic bands of one step of the wall, in the DFT code, with starts or steps proposed by the learned potential PET-MAD, 3 runs (168 atoms): 1,434 to 1,727 s each on 8 vCPUs (AMD EPYC).", "r²SCAN+rVV10 single points, with a search for lower electronic states (168 atoms): 1,242 s on 16 vCPUs (AMD EPYC).", "r²SCAN relaxation of the unit cell, with starts or steps proposed by the learned potential PET-MAD, and its Berry phases (12 atoms): 61 s on 8 vCPUs (AMD EPYC).", "r²SCAN single points, with a search for lower electronic states (168 atoms): 1,179 s on 16 vCPUs (AMD EPYC).", "PBEsol relaxation of the unit cell, with starts or steps proposed by the learned potential PET-MAD, and its Berry phases (12 atoms): 63 s on 8 vCPUs (AMD EPYC).", "PBEsol single points, with a search for lower electronic states (168 atoms): 657 s on 8 vCPUs (AMD EPYC).", "LDA relaxation of the unit cell, with starts or steps proposed by the learned potential PET-MAD, and its Berry phases (12 atoms): 55 s on 8 vCPUs (AMD EPYC).", "LDA single points, with a search for lower electronic states (168 atoms): 537 s on 8 vCPUs (AMD EPYC).", "HSE06 relaxation of the unit cell, with starts or steps proposed by the learned potential PET-MAD (12 atoms): 63 s on 8 vCPUs (AMD EPYC).", "HSE06 single points, with a search for lower electronic states (168 atoms): 195 s on one H200."]}